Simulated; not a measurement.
{"formula": "TlDyS2", "space_group": "R-3m", "property": "infrared spectrum", "method": {"name": "r²SCAN+rVV10, from the harmonic vibrations at Γ and the Born charges, with the response to a field in r²SCAN", "program": "our DFT code", "known_error": "In our tests of r²SCAN on 200 measured infrared and Raman lines of 41 crystals, half of the frequencies were within 1.6% and nine in ten within 7%, soft ones worst, but no intensity was compared with a measurement; none of those tests used our PAW files with 4f in the core."}, "notes": ["By symmetry, the optical modes are A1g + Eg, seen in Raman spectra alone; and 2A2u + 2Eu, seen in infrared spectra alone.", "Only a few kinds of bond are examined in naming a mode's motion, so it may also stretch others.", "The lines are at their harmonic, transverse frequencies. Stability away from Γ wasn't calculated. Intensities are areas, averaged over directions and for a mole of the formula as it's written. A relative one has the largest as 100, and is null where symmetry forbids the line. Brackets give the direction of the field that is absorbed. Only the main shares of the kinetic energy are given.", "The values leave out spin–orbit coupling.", "The remaining notes are on the crystal's structure and ground state.", "Dy is calculated as trivalent, with its 4f electrons held in the core, so their moment and levels are left out. Its PAW file is pslibrary's, regenerated with an added f projector that was set by agreement with VASP.", "The gap in r²SCAN+rVV10 is typically 20 to 30% too narrow, by our tests.", "With spin–orbit coupling a gap in r²SCAN+rVV10 is usually too narrow, so it needn't be nearer the real one than the gap without.", "The ground state's values with spin–orbit coupling are our DFT code's without it, plus the changes that VASP finds in r²SCAN, since our DFT code can't add it with our PAW files that hold 4f electrons in the core."], "caution": "The crystal's structure or ground state is in some doubt; see the notes after the results.", "values": {"infrared_active_lines": 4, "strongest_line_cm-1": 178, "its_intensity_km_per_mol": 1267, "total_intensity_km_per_mol": 1941, "highest_polar_longitudinal_frequency_cm-1": 291, "lines": [{"frequency_cm-1": 45, "symmetry": "Eu (⊥ c)", "relative_intensity": 2, "raman_active": false, "kinetic_energy": "Tl 52%, Dy 38%"}, {"frequency_cm-1": 74, "symmetry": "A2u (∥ c)", "relative_intensity": 14, "raman_active": false, "kinetic_energy": "Tl 51%, S 25%, Dy 24%"}, {"frequency_cm-1": 178, "symmetry": "Eu (⊥ c)", "relative_intensity": 100, "raman_active": false, "kinetic_energy": "S 76%, Dy 24%", "motion": "stretches Dy–S"}, {"frequency_cm-1": 213, "symmetry": "A2u (∥ c)", "relative_intensity": 38, "raman_active": false, "kinetic_energy": "S 60%, Dy 38%", "motion": "stretches Dy–S"}, {"frequency_cm-1": 221, "symmetry": "Eg", "relative_intensity": null, "raman_active": true, "kinetic_energy": "S 100%", "motion": "stretches Dy–S"}, {"frequency_cm-1": 278, "symmetry": "A1g", "relative_intensity": null, "raman_active": true, "kinetic_energy": "S 100%"}]}, "structure": {"cell": {"a": 3.984, "c": 22.374}, "sites": [["Tl", "3a", 0, 0, 0], ["Dy", "3b", 0, 0, 0.5], ["S", "6c", 0, 0, 0.2333]], "relaxed_in": "r²SCAN+rVV10", "starting_structure": "a calculated one from the Materials Project"}, "ground_state": {"method": "r²SCAN+rVV10", "program": "our DFT code", "energy_above_hull_meV_per_atom": 0, "magnetic_order_without_4f_moments": "none"}, "notes_on_the_results": {"notes": ["The Born charges, as means over directions and each element's atoms, are 2.16 for Tl, 3.78 for Dy and −2.97 for S. A line's dipole needn't follow from the mean Born charges, since their principal values run from 1.66 to 3.14 for Tl and from 2.90 to 4.21 for Dy.", "The remaining notes are on the crystal's structure and ground state.", "The ground state's band edges weren't searched for again with spin–orbit coupling, so its gap with that may be too wide."]}, "run_times": {"this_property": ["Our DFT code, r²SCAN+rVV10 finite-difference Γ-point phonons with their ground state (4 atoms, 196 k-points): 52 s on 16 vCPUs (AMD EPYC).", "Our DFT code, r²SCAN DFPT permittivity and Born charges with their ground state (4 atoms, 196 k-points, 256-point k-mesh for the field's response in a reduced basis, 1,920-point k-mesh for the sum of the electric susceptibility): 2.7 min on 4 vCPUs (AMD EPYC).", "Together these used 25 vCPU-minutes."]}}